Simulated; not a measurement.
{"formula": "GeF2", "space_group": "Pnma", "property": "spin–orbit splittings at the band edges", "method": {"name": "r²SCAN with spin–orbit coupling", "program": "dft", "known_error": "In our tests on 11 semiconductors with no atom heavier than tellurium, r²SCAN's split-off energies were typically 5% under the measured ones (in Carrier and Wei, arXiv:cond-mat/0403409), while its gaps are usually too narrow, and its spin splittings have had only one test against measurement (Sakano et al., arXiv:1205.3005)."}, "notes": ["The bands, and so the gap, were made self-consistent with spin–orbit coupling, with no atom moved.", "The crystal has an inversion, which with time reversal keeps every level twofold, so no band's spins are split.", "Coordinates of k are in the reciprocal axes of the conventional cell.", "The remaining notes are on the crystal's structure and ground state.", "The gap of a halide in r²SCAN+rVV10 is typically 25 to 35% too narrow, by our tests."], "caution": "The crystal's structure or ground state is in some doubt; see the notes after the results.", "values": {"r²SCAN_gap_without_the_coupling_eV": 4.51, "r²SCAN_gap_with_the_coupling_eV": 4.5, "valence_top_at": "Γ", "conduction_bottom_at": "near k = (0, 0.31, 0)", "valence_spin_splitting_meV": 0, "valence_spin_splitting_coefficient_α_eV_Å": 0, "conduction_spin_splitting_meV": 0, "conduction_spin_splitting_coefficient_α_eV_Å": 0}, "structure": {"cell": {"a": 8.271, "b": 5.224, "c": 4.285}, "sites": [["Ge", "4c", 0.1131, 0.25, 0.2612], ["F", "4a", 0, 0, 0], ["F", "4c", 0.2781, 0.25, 0.9819]], "relaxed_in": "r²SCAN+rVV10", "starting_structure": "a calculated one from the Materials Project"}, "ground_state": {"method": "r²SCAN+rVV10", "program": "dft", "energy_above_hull_meV_per_atom": 28, "magnetic_order": "none"}, "notes_on_the_results": {"notes": ["Without the coupling, neither edge is a threefold level that lies clear of the other bands, so no split-off energy is given.", "The remaining notes are on the crystal's structure and ground state.", "Another structure of this formula, a measured one (COD 1528938) in space group P2_12_12_1, lies 7 meV per atom below the crystal."]}, "run_times": {"this_property": ["r²SCAN single point, 2 runs (12 atoms): 7 s (48 k-points) and 12 s (210 k-points) on 4 vCPUs (AMD EPYC).", "r²SCAN single point with band energies, 2 runs (12 atoms, 48 k-points): 7 s (bands at 18 k-points) and 12 s (bands at 67 k-points) on 4 vCPUs (AMD EPYC).", "r²SCAN+SOC single point with band energies (12 atoms, 48 k-points, with a search for the band edges over many further k-points): 6 s on 16 vCPUs (AMD EPYC).", "Together these used 4.1 vCPU-minutes."]}}